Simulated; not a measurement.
{"formula": "Ca2NiPd3Sn4", "space_group": "P-4m2", "property": "electric field gradients and quadrupole couplings", "method": {"name": "r²SCAN", "program": "our DFT code", "known_error": "In our tests on 74 crystals, 83 quadrupole couplings of various elements lay typically 10% from the measured ones, and within 25% four times in five, though small ones can be far off."}, "notes": ["The gradients are for atoms at rest. Vzz is the tensor's principal value of largest size. A coupling is the size of eQVzz/h, for the isotope's tabulated quadrupole moment Q (Stone, IAEA, INDC(NDS)-0833, 2021). A site's number counts its element's sites in the structure's order.", "Spin–orbit coupling is left out, which can move the gradients at and beside Sn. In our tests it moved some heavy elements' by next to nothing, and Bi's in Bi₂Se₃ by over half.", "The gradient at Ni is less sure than the known error says. In our repeats of gradients over 0.3 × 10²¹ V/m² that passed our other checks, our DFT code's and VASP's sizes differed by over a quarter at 17 of 48 sites of Ni and 12 of 44 of Ir, against 4% of all others."], "caution": "Some of these results are doubtful; see the notes after them.", "values": {"sites": {"Ca": {"Vzz_1e21_V_per_m2": 0.61, "asymmetry": 0.13, "Vzz_axis": "along c", "isotope": "43Ca", "quadrupole_coupling_size_MHz": 0.601, "highest_NQR_line_MHz": 0.129}, "Ni": {"Vzz_1e21_V_per_m2": -0.22, "asymmetry": 0.0, "isotope": "61Ni", "quadrupole_coupling_size_MHz": 0.857, "highest_NQR_line_MHz": 0.429}, "Pd1": {"Vzz_1e21_V_per_m2": 4.03, "asymmetry": 0.0, "isotope": "105Pd", "quadrupole_coupling_size_MHz": 64.4, "highest_NQR_line_MHz": 19.3}, "Pd2": {"Vzz_1e21_V_per_m2": -2.44, "asymmetry": 0.04, "isotope": "105Pd", "quadrupole_coupling_size_MHz": 38.9, "highest_NQR_line_MHz": 11.7}, "Sn1": {"Vzz_1e21_V_per_m2": -12.6, "asymmetry": 0.0}, "Sn2": {"Vzz_1e21_V_per_m2": -12.7, "asymmetry": 0.0}, "Sn3": {"Vzz_1e21_V_per_m2": 0.99, "asymmetry": 0.65}}}, "structure": {"cell": {"a": 4.473, "c": 10.876}, "sites": [["Ca", "2g", 0, 0.5, 0.2395], ["Ni", "1a", 0, 0, 0], ["Pd", "1b", 0.5, 0.5, 0], ["Pd", "2g", 0, 0.5, 0.6389], ["Sn", "1c", 0.5, 0.5, 0.5], ["Sn", "1d", 0, 0, 0.5], ["Sn", "2g", 0, 0.5, 0.8802]], "relaxed_in": "r²SCAN", "starting_structure": "a calculated one from the Alexandria database"}, "ground_state": {"method": "r²SCAN", "program": "our DFT code", "energy_above_hull_meV_per_atom": 47, "magnetic_order": "none"}, "notes_on_the_results": {"notes": ["The gradient at Pd1 and Pd2 is what is left of large parts that cancel. In our repeats of gradients over 0.3 × 10²¹ V/m² that passed our other checks, our DFT code's and VASP's sizes differed by over a quarter at 3 of 36 sites of Pd and 12 of 55 of Pt.", "At Ni, Pd1, Pd2, Sn1, Sn2 and Sn3, a coarser mesh of k-points may change the gradient by up to a quarter, or by 0.04 × 10²¹ V/m² where it is small."]}, "run_times": {"this_property": ["Our DFT code, r²SCAN single point with electric field gradients (10 atoms, 1,960 k-points): 33 s on 16 vCPUs (AMD EPYC).", "Our DFT code, r²SCAN single point with electric field gradients (10 atoms, 784 k-points): 39 s on 4 vCPUs (AMD EPYC).", "Together these used 11 vCPU-minutes."]}}